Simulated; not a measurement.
{"formula": "Ca2MnAs2", "space_group": "Cmc2_1", "property": "refractive index and optical absorption", "method": {"name": "r²SCAN by independent particles, moved to HSE06's gap, without excitons, local fields, phonons or spin–orbit coupling", "program": "dft", "known_error": "We have no test on magnets, and in our tests on 54 other crystals with direct gaps over 1.2 eV, it missed the refractive index measured below the gap by 3% on average."}, "notes": ["In a magnet one shift for all transitions is crude, and those within an ion's own shell, which colour many such crystals, are missing.", "The onsets share the error of HSE06's gap. We have no test on such magnets, and in our tests on 44 magnetic insulators of 3d metals HSE06 missed the measured gap by 0.7 eV on average.", "The remaining notes are on the crystal's structure and ground state.", "r²SCAN can choose the wrong magnetic order, or give one to a crystal that really has none."], "caution": "Some of these results are doubtful; see the notes after them.", "structure": {"cell": {"a": 4.225, "b": 15.911, "c": 7.267}, "sites": [["Ca", "4a", 0, 0.0343, 0], ["Ca", "4a", 0, 0.2038, 0.3388], ["Mn", "4a", 0, 0.4058, 0.1506], ["As", "4a", 0, 0.1717, 0.7393], ["As", "4a", 0, 0.4387, 0.7953]], "relaxed_in": "r²SCAN", "starting_structure": "a calculated one from the Alexandria database"}, "values": {"refractive_index_at_long_wavelengths": 2.9, "electronic_permittivity": 8.42, "refractive_index_at_589_nm": 3.59, "refractive_index_at_589_nm_by_polarisation": {"along a": 3.53, "along b": 3.67, "along c": 3.57}, "birefringence_at_long_wavelengths": 0.048, "birefringence_at_589_nm": 0.14, "abbe_number": null, "onset_of_direct_absorption_at_1_per_μm_eV": 2.13, "onset_above_band_gap_eV": 0.37, "onset_of_direct_absorption_at_10_per_μm_eV": 2.39, "direct_absorption_at_589_nm_per_μm": 0.68, "efficiency_of_an_ideal_solar_cell_0.5_μm_thick_by_direct_absorption_percent": 16.4}, "ground_state": {"method": "r²SCAN", "program": "dft", "energy_above_hull_meV_per_atom": 0, "magnetic_order": "antiferromagnetic"}, "notes_on_the_results": {"notes": ["Every transition is moved up by 0.49 eV, which makes the least direct gap 2.04 eV, as in HSE06. The band gap in HSE06 is 1.76 eV, and without phonons nothing is absorbed between the two.", "The transition across r²SCAN's least direct gap is weak: its Kane energy 2|p|²/m is 0.14 eV, as a mean over polarisations (0.06 along a, 0.00 along b and 0.35 along c). The first transition at that point whose mean Kane energy is 1 eV or more lies 0.64 eV higher.", "Some polarisation reaches 1 per μm at 2.10 eV, and at 2.24 eV all of them do, a spread of 0.14 eV. By axis, it is first reached at 2.24 eV along a, 2.12 eV along b and 2.10 eV along c.", "Up to 9 eV, the mean ε₂, smoothed, has a peak of 12 at 3.1 eV.", "Light of 589 nm lies above the direct gap, so the index there is the real part of a complex one, which we haven't tested and which can change fast with the wavelength. The mean index rises by 0.7439 from 656 to 486 nm, for an Abbe number of 3.5, which doesn't count, since the crystal absorbs at or near those wavelengths.", "Sunlight (AM1.5G) offers 20.9 mA/cm² above the band gap of 1.76 eV, of which a film 500 nm thick on a mirror, with no reflection at its front, absorbs 12.4 by direct transitions. With only the radiative loss of a perfect absorber with that gap, a film's efficiency would be 16.4%.", "The remaining notes are on the crystal's structure and ground state.", "Without a U, the gap in r²SCAN of a compound with moments on an open d shell can be several times too narrow."]}, "run_times": {"this_property": ["HSE06 single point with band energies (20 atoms, 18 k-points, bands at 8 k-points, spin-polarised): 3.3 min on 16 vCPUs (AMD EPYC).", "HSE06 single point (20 atoms, 18 k-points, spin-polarised): 6.9 min on 16 vCPUs (AMD EPYC).", "r²SCAN single point with independent-particle optics, 2 runs (20 atoms, 90 k-points, spin-polarised): 2.4 min (1 k-point for the optics, 95 empty bands) and 63 min (150 empty bands) on 16 vCPUs (AMD EPYC).", "Together these used 20 vCPU-hours."]}}